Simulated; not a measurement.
{"formula": "ZnGa2GeN4", "space_group": "I-42m", "property": "quasiparticle band gap", "method": {"name": "G₀W₀ from r²SCAN with the DFT code's correction for the incomplete basis and the self-energy's off-diagonal terms, without phonons or spin–orbit coupling, but for the values that name the coupling", "program": "The DFT code, with the basis correction and the off-diagonal terms from", "known_error": "In our tests on 8 compounds of Zn, G₀W₀ from r²SCAN with the basis correction and the self-energy's diagonal alone missed 4 measured band gaps by 0.3 eV on average (by 11% in the median) and by 0.6 at worst, and was too wide in 3 and too narrow in 1. It lay from 0.13 eV below to 1.20 eV above the 4 measured optical gaps, which excitons can lower, and differed from them by 18% in the median. Spin–orbit coupling was included in those tests. This record also has the off-diagonal terms, which usually narrow the gaps of Zn's oxides. With them and with spin–orbit coupling, in 3 compounds of Zn, G₀W₀ from r²SCAN missed 3 measured band gaps by 0.2 eV on average (by 9% in the median) and by 0.3 at worst, and was too wide in 2 and too narrow in 1."}, "notes": ["For the gap with spin–orbit coupling, each band edge is moved as the coupling moves it in r²SCAN.", "Excitons absorb light below this gap: by some tens of meV in a covalent semiconductor, by up to several tenths of an eV in an oxide, and by 1 to 4 eV where molecular ions or separate groups, such as NO₂⁻ or VO₄³⁻, hold them."], "values": {"band_gap_eV": 3.34, "gap_type": "direct", "valence_top_at": "Γ", "conduction_bottom_at": "Γ", "least_direct_gap_eV": 3.34, "numerical_error_eV": 0.25, "quasiparticle_weight_at_valence_top": 0.78, "quasiparticle_weight_at_conduction_bottom": 0.82, "gap_between_the_same_states_in_r²SCAN_eV": 2.09, "gap_between_the_same_states_with_bare_exchange_eV": 10.0, "band_gap_with_spin_orbit_eV": 3.34, "least_direct_gap_with_spin_orbit_eV": 3.34}, "measured": ["Measured on ZnGa2GeN4 (alloy, P63mc): band gap 3.02 eV."], "structure": {"cell": {"a": 4.524, "c": 8.867}, "sites": [["Zn", "2a", 0, 0, 0], ["Ga", "4d", 0, 0.5, 0.25], ["Ge", "2b", 0, 0, 0.5], ["N", "8i", 0.234, 0.234, 0.3748]], "relaxed_in": "r²SCAN", "starting_structure": "a calculated one from the Alexandria database"}, "ground_state": {"method": "r²SCAN", "program": "dft", "energy_above_hull_meV_per_atom": 6, "band_gap_eV": 2.09, "magnetic_order": "none"}, "notes_on_the_results": {"notes": ["On 64 k-points, with the screening and the empty bands cut off at 100 eV, G₀W₀'s gap is an unconverged 3.08 eV between the two states that form the edges with the basis correction, but before the bands mix. Extrapolating the mesh, from 32 and 64 points, changes that by +0.02 eV. The DFT code's own correction for the incomplete basis, taken from two further runs on that finer mesh, one without it and one with it and with the program's own choice of bands and screening cutoff, changes it by +0.28 eV. The self-energy's off-diagonal terms, which let the bands mix, are from one more run on that mesh, and change the gap by −0.04 eV. The numerical error is about ±0.25 eV, mostly from the basis. The basis's share of that error isn't measured for this crystal, but is taken as 40% of the correction, and at least 0.25 eV. That of the mixing isn't estimated, and is left out.", "Where r²SCAN mixes Zn's filled 3d levels into the valence top, the off-diagonal terms can undo part of that and raise the top, though no second code has checked by how much.", "The weights Z, the gaps between the same states and any remark on the bands' order are for the states before they mix.", "The compact d levels of Zn converge very slowly with the basis in GW, so where they form a band edge, the gap rests on the DFT code's correction for that basis, and may be off by a few tenths of an eV. Its accuracy isn't established for Zn, where the error may be larger.", "Spin–orbit coupling changes r²SCAN's gap by under 0.02 eV.", "The quasiparticle equation is linearised, but for the off-diagonal terms' effect, which is the difference between its roots with and without them. The weights Z are from the runs without the basis correction.", "The DFT code gives the quasiparticle levels and their correction for the basis, and our own scripts extrapolate them in k-points and interpolate them onto a denser mesh of k-points."]}, "run_times": {"this_property": ["G₀W₀@r²SCAN quasiparticle energies with their ground state, 2 runs (8 atoms, 242 bands, 100 eV screening cutoff): 12 s (32 k-points) and 24 s (4×4×4 k-mesh) on 4 vCPUs (AMD EPYC).", "r²SCAN single point with band energies (8 atoms, 5×5×5 k-mesh, bands at 10 k-points): 7 s on 4 vCPUs (AMD EPYC).", "G₀W₀@r²SCAN quasiparticle energies without the basis correction, with their ground state (8 atoms, 4×4×4 k-mesh, 242 bands, 100 eV screening cutoff): 46 s on 4 vCPUs (Intel Xeon).", "G₀W₀@r²SCAN quasiparticle energies with the basis correction, with their ground state (8 atoms, 4×4×4 k-mesh, 176 bands, 101 eV screening cutoff): 45 s on 4 vCPUs (Intel Xeon).", "G₀W₀@r²SCAN quasiparticle energies with the basis correction and off-diagonal terms, with their ground state (8 atoms, 4×4×4 k-mesh, 176 bands, 101 eV screening cutoff): 45 s on 4 vCPUs (Intel Xeon).", "r²SCAN+SOC single point with band energies (8 atoms, 5×5×5 k-mesh, with a search for the band edges over many further k-points): 11 s on 16 vCPUs (AMD EPYC).", "Together these used 15 vCPU-minutes."]}}